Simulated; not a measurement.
{"formula": "MgC2S2O6F6", "space_group": "R-3", "property": "shifts of the vibrations at Γ with pressure", "method": {"name": "harmonic modes at Γ, from force constants by displacements in r²SCAN+rVV10, in cells with 2% less and more volume, with the shape and atoms relaxed", "program": "The DFT code, with our own scripts for the modes and their slopes", "known_error": "In our tests on 14 insulators without moments, half of 62 measured slopes, all under 10 cm⁻¹ per GPa, were met within 0.4, and nine in ten within 1.1."}, "notes": ["A Grüneisen parameter is −d ln ν/d ln V, and a slope is that times the frequency over the bulk modulus, both at zero pressure and 0 K.", "In our tests, two codes' Grüneisen parameters differed by up to 0.15 for lines above 170 cm⁻¹, and mostly by up to 0.4 for those from 90 to 150, and none under 90 was compared. For a line near 90 cm⁻¹ that pressure softens fast, they were −5.9 and −4.4.", "Polar modes are taken at their transverse frequencies.", "The remaining notes are on the crystal's structure and ground state.", "The gap in r²SCAN+rVV10 is typically 20 to 30% too narrow, by our tests."], "caution": "Some of these results are doubtful; see the notes after them.", "values": {"highest_mode_slope_cm-1_per_GPa": 0.5, "highest_mode_gruneisen_parameter": 0.01, "least_gruneisen_parameter_of_modes_from_50_cm-1": -0.11, "modes": [{"frequency_cm-1": 58, "symmetry": "Eg", "allowed_in": "Raman", "gruneisen_parameter": 2.8, "slope_cm-1_per_GPa": 9.6, "kinetic_energy_and_motion": "F 82%; shifts CF₃ groups"}, {"frequency_cm-1": 60, "symmetry": "Eu", "allowed_in": "infrared", "gruneisen_parameter": 0.2, "slope_cm-1_per_GPa": 0.9, "kinetic_energy_and_motion": "F 59%, O 27%"}, {"frequency_cm-1": 63, "symmetry": "Au", "allowed_in": "infrared", "gruneisen_parameter": 3.0, "slope_cm-1_per_GPa": 11.3, "kinetic_energy_and_motion": "F 100%; turns CF₃ groups"}, {"frequency_cm-1": 72, "symmetry": "Ag", "allowed_in": "Raman", "gruneisen_parameter": 3.5, "slope_cm-1_per_GPa": 14.9, "kinetic_energy_and_motion": "F 99%; turns CF₃ groups"}, {"frequency_cm-1": 118, "symmetry": "Eg", "allowed_in": "Raman", "gruneisen_parameter": 1.0, "slope_cm-1_per_GPa": 7.3, "kinetic_energy_and_motion": "O 61%, S 25%; shifts SO₃ groups"}, {"frequency_cm-1": 135, "symmetry": "Ag", "allowed_in": "Raman", "gruneisen_parameter": 1.9, "slope_cm-1_per_GPa": 15.5, "kinetic_energy_and_motion": "F 48%, O 26%, S 17%; shifts CF₃ groups"}, {"frequency_cm-1": 192, "symmetry": "Au", "allowed_in": "infrared", "gruneisen_parameter": 1.4, "slope_cm-1_per_GPa": 16.0, "kinetic_energy_and_motion": "O 90%; turns SO₃ groups"}, {"frequency_cm-1": 216, "symmetry": "Eu", "allowed_in": "infrared", "gruneisen_parameter": -0.11, "slope_cm-1_per_GPa": -1.4, "kinetic_energy_and_motion": "O 57%, F 30%; turns SO₃ groups"}, {"frequency_cm-1": 228, "symmetry": "Ag", "allowed_in": "Raman", "gruneisen_parameter": 1.85, "slope_cm-1_per_GPa": 25.1, "kinetic_energy_and_motion": "O 88%; turns SO₃ groups"}, {"frequency_cm-1": 235, "symmetry": "Eg", "allowed_in": "Raman", "gruneisen_parameter": 0.5, "slope_cm-1_per_GPa": 6.9, "kinetic_energy_and_motion": "F 52%, O 42%"}, {"frequency_cm-1": 283, "symmetry": "Au", "allowed_in": "infrared", "gruneisen_parameter": 0.31, "slope_cm-1_per_GPa": 5.3, "kinetic_energy_and_motion": "F 47%, O 26%, Mg 19%"}, {"frequency_cm-1": 300, "symmetry": "Eu", "allowed_in": "infrared", "gruneisen_parameter": 0.29, "slope_cm-1_per_GPa": 5.2, "kinetic_energy_and_motion": "Mg 47%, F 43%"}, {"frequency_cm-1": 350, "symmetry": "Ag", "allowed_in": "Raman", "gruneisen_parameter": 0.48, "slope_cm-1_per_GPa": 10.0, "kinetic_energy_and_motion": "O 54%, F 31%; shifts SO₃ groups"}, {"frequency_cm-1": 368, "symmetry": "Eg", "allowed_in": "Raman", "gruneisen_parameter": 0.22, "slope_cm-1_per_GPa": 4.8, "kinetic_energy_and_motion": "O 53%, F 39%"}, {"frequency_cm-1": 383, "symmetry": "Eu", "allowed_in": "infrared", "gruneisen_parameter": 0.35, "slope_cm-1_per_GPa": 8.0, "kinetic_energy_and_motion": "O 49%, Mg 28%, F 18%"}, {"frequency_cm-1": 426, "symmetry": "Au", "allowed_in": "infrared", "gruneisen_parameter": 0.75, "slope_cm-1_per_GPa": 18.9, "kinetic_energy_and_motion": "Mg 63%, O 28%"}, {"frequency_cm-1": 522, "symmetry": "Eg", "allowed_in": "Raman", "gruneisen_parameter": 0.08, "slope_cm-1_per_GPa": 2.5, "kinetic_energy_and_motion": "F 54%, O 36%; bends CF₃ groups"}, {"frequency_cm-1": 523, "symmetry": "Eu", "allowed_in": "infrared", "gruneisen_parameter": 0.1, "slope_cm-1_per_GPa": 3.0, "kinetic_energy_and_motion": "F 59%, O 29%; bends CF₃ groups"}, {"frequency_cm-1": 586, "symmetry": "Eg", "allowed_in": "Raman", "gruneisen_parameter": 0.1, "slope_cm-1_per_GPa": 3.4, "kinetic_energy_and_motion": "O 43%, F 36%, S 16%"}, {"frequency_cm-1": 593, "symmetry": "Eu", "allowed_in": "infrared", "gruneisen_parameter": 0.13, "slope_cm-1_per_GPa": 4.5, "kinetic_energy_and_motion": "O 44%, F 31%, S 18%"}, {"frequency_cm-1": 616, "symmetry": "Au", "allowed_in": "infrared", "gruneisen_parameter": 0.03, "slope_cm-1_per_GPa": 1.0, "kinetic_energy_and_motion": "S 47%, O 32%; bends SO₃ groups"}, {"frequency_cm-1": 652, "symmetry": "Ag", "allowed_in": "Raman", "gruneisen_parameter": 0.07, "slope_cm-1_per_GPa": 2.6, "kinetic_energy_and_motion": "S 41%, O 40%; bends SO₃ groups"}, {"frequency_cm-1": 768, "symmetry": "Ag", "allowed_in": "Raman", "gruneisen_parameter": 0.05, "slope_cm-1_per_GPa": 2.2, "kinetic_energy_and_motion": "F 73%; bends CF₃ groups"}, {"frequency_cm-1": 770, "symmetry": "Au", "allowed_in": "infrared", "gruneisen_parameter": 0.06, "slope_cm-1_per_GPa": 2.7, "kinetic_energy_and_motion": "F 75%; bends CF₃ groups"}, {"frequency_cm-1": 1035, "symmetry": "Au", "allowed_in": "infrared", "gruneisen_parameter": 0.04, "slope_cm-1_per_GPa": 2.3, "kinetic_energy_and_motion": "O 62%, C 23%; stretches S–O symmetrically"}, {"frequency_cm-1": 1087, "symmetry": "Ag", "allowed_in": "Raman", "gruneisen_parameter": 0.05, "slope_cm-1_per_GPa": 3.0, "kinetic_energy_and_motion": "O 65%, C 19%; stretches S–O symmetrically"}, {"frequency_cm-1": 1163, "symmetry": "Eu", "allowed_in": "infrared", "gruneisen_parameter": -0.02, "slope_cm-1_per_GPa": -1.4, "kinetic_energy_and_motion": "C 74%, F 24%; stretches C–F antisymmetrically"}, {"frequency_cm-1": 1167, "symmetry": "Eg", "allowed_in": "Raman", "gruneisen_parameter": 0.0, "slope_cm-1_per_GPa": 0.0, "kinetic_energy_and_motion": "C 74%, F 24%; stretches C–F antisymmetrically"}, {"frequency_cm-1": 1221, "symmetry": "Au", "allowed_in": "infrared", "gruneisen_parameter": 0.06, "slope_cm-1_per_GPa": 4.5, "kinetic_energy_and_motion": "C 49%, O 26%; stretches C–S"}, {"frequency_cm-1": 1222, "symmetry": "Ag", "allowed_in": "Raman", "gruneisen_parameter": 0.06, "slope_cm-1_per_GPa": 4.5, "kinetic_energy_and_motion": "C 55%, O 20%, F 15%; stretches C–S"}, {"frequency_cm-1": 1243, "symmetry": "Eg", "allowed_in": "Raman", "gruneisen_parameter": 0.04, "slope_cm-1_per_GPa": 3.0, "kinetic_energy_and_motion": "O 56%, S 42%; stretches S–O antisymmetrically"}, {"frequency_cm-1": 1248, "symmetry": "Eu", "allowed_in": "infrared", "gruneisen_parameter": 0.01, "slope_cm-1_per_GPa": 0.5, "kinetic_energy_and_motion": "O 57%, S 42%; stretches S–O antisymmetrically"}], "bulk_modulus_GPa": 17, "percent_change_of_axes_for_1_percent_of_volume": {"a": 0.39, "c": 0.23}}, "structure": {"cell": {"a": 4.942, "c": 30.427}, "sites": [["Mg", "3a", 0, 0, 0], ["C", "6c", 0, 0, 0.2211], ["S", "6c", 0, 0, 0.2817], ["O", "18f", 0.0301, 0.4039, 0.3734], ["F", "18f", 0.0294, 0.2671, 0.2066]], "relaxed_in": "r²SCAN+rVV10", "starting_structure": "a calculated one from the Materials Cloud three-dimensional crystals database, as copied in the data set Massive Atomic Diversity"}, "ground_state": {"method": "r²SCAN+rVV10", "program": "dft", "energy_above_hull_meV_per_atom": 144, "magnetic_order": "none"}, "notes_on_the_results": {"notes": ["In its harmonic spectrum, by frozen waves, a mode at Γ or on the zone's boundary is too soft, beside the calculation's noise, to be sure of its frequency or that it's real."]}, "run_times": {"this_property": ["r²SCAN+rVV10 relaxation in a fixed cell, 7 runs (17 atoms, 242 k-points): from 8 s (2 steps) to 25 s (7 steps) on 16 vCPUs (AMD EPYC), summing to 86 s.", "r²SCAN+rVV10 finite-difference Γ-point phonons with their ground state, 3 runs (17 atoms, 49 k-points): 47 to 92 s each on 16 vCPUs, summing to 3.3 min.", "Together these used 76 vCPU-minutes."]}}